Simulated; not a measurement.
{"formula": "C20H18N4", "space_group": "P-1", "property": "orbital make-up of the electronic states", "method": {"name": "r²SCAN+rVV10, with Löwdin's projections of the states", "program": "our DFT code", "known_error": "In our tests on 61 crystals, our DFT code and VASP agreed within 0.05 eV on a centre and 1 point on a share nine times in ten, but another choice of orbitals often changes a share by 10 to 60% of itself, and typically moves a centre by 0.1 eV, or by 0.3 for an early metal's d and 0.7 for a metal's p."}, "notes": ["Our DFT code projects the states on free atoms' orbitals, made orthogonal by Löwdin's method, and our own script averages over energy, so counts and shares are approximate.", "A shell's centre is the mean energy of the middle 80% of its filled states, over all its element's atoms, and its marks are the means around their 10% and 90% points. Its count includes its share of the bonds, so a formally empty shell has one too.", "Energies are from the valence-band top, and states are counted down to −12 eV. A shell may have gaps between its marks, so its centre is a mean and needn't be a level. Weight in a distant band can pull a mark far out, and the centre too.", "The shares of the highest filled and the lowest empty state are means over any states that are degenerate with them. Those within 0.3 eV can differ, since a flatter band nearby can outweigh that state.", "The rest of the states lies in shells that aren't named, such as most elements' outer s, or in no orbital, as between the atoms.", "The remaining notes are on the crystal's structure and ground state.", "In a crystal of molecules, the gap in r²SCAN+rVV10 was typically 35 to 45% narrower than by G₀W₀ in our tests."], "caution": "Some of these results are doubtful; see the notes after them.", "values": {"filled_shells": {"C 2p": {"electrons_per_atom": 2.8, "centre_eV": -5.37, "lower_mark_eV": -9.7, "upper_mark_eV": -1.7}, "H 1s": {"electrons_per_atom": 0.7, "centre_eV": -6.06, "lower_mark_eV": -10.0, "upper_mark_eV": -3.6}, "N 2p": {"electrons_per_atom": 3.5, "centre_eV": -3.94, "lower_mark_eV": -9.3, "upper_mark_eV": -1.3}}, "shares_within_0.3_eV_of_the_valence_band_top_percent": {"C 2p": 63, "N 2p": 29, "H 1s": 1, "the rest": 7}, "shares_within_0.3_eV_of_the_conduction_band_bottom_percent": {"C 2p": 61, "N 2p": 33, "H 1s": 2, "the rest": 4}, "shares_of_the_highest_filled_state_percent": {"C 2p": 64, "N 2p": 28, "H 1s": 1, "the rest": 6}, "shares_of_the_lowest_empty_state_percent": {"C 2p": 62, "N 2p": 32, "H 1s": 2, "the rest": 4}}, "structure": {"cell": {"a": 5.779, "b": 8.082, "c": 8.648, "alpha": 95.09, "beta": 89.78, "gamma": 105.38}, "sites": [["C", "2i", -0.0059, 0.1906, 0.1258], ["C", "2i", 0.0517, 0.5296, 0.7878], ["C", "2i", 0.0374, 0.6423, 0.2993], ["C", "2i", 0.077, 0.3466, 0.2142], ["C", "2i", 0.1262, 0.2415, 0.6905], ["C", "2i", 0.2626, 0.5732, 0.878], ["C", "2i", 0.3316, 0.7339, 0.9623], ["C", "2i", 0.3636, 0.8401, 0.4313], ["C", "2i", 0.4078, 0.9871, 0.3496], ["C", "2i", 0.4599, 0.8553, 0.5815], ["H", "2i", 0.0624, 0.133, 0.6034], ["H", "2i", 0.0937, 0.0937, 0.123], ["H", "2i", 0.1404, 0.1899, 0.8018], ["H", "2i", 0.2399, 0.3742, 0.2842], ["H", "2i", 0.3068, 0.3135, 0.6616], ["H", "2i", 0.3728, 0.4843, 0.8838], ["H", "2i", 0.3426, 0.9754, 0.2305], ["H", "2i", 0.427, 0.7412, 0.644], ["H", "2i", 0.4951, 0.7709, 0.0335], ["N", "2i", 0.2067, 0.8509, 0.9627], ["N", "2i", 0.2478, 0.6769, 0.3614]], "relaxed_in": "r²SCAN+rVV10", "starting_structure": "a measured one from the Crystallography Open Database"}, "ground_state": {"method": "r²SCAN+rVV10", "program": "our DFT code", "energy_above_hull_meV_per_atom": 205, "magnetic_order": "none"}, "notes_on_the_results": {"notes": ["What a shell has below the lowest energy that is counted, as in the 2s bands of N, O and F, is left out, so its count can be short. That limit may run through a band here, so the marks and centres of H 1s may depend on it."]}, "run_times": {"this_property": ["Our DFT code, r²SCAN+rVV10 single point with density of states (42 atoms, 60 k-points, 490-point k-mesh for the density of states): 57 s on 16 vCPUs (AMD EPYC)."]}}